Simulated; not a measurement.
{"formula": "C16H18Cu3N2O18P4", "space_group": "P-1", "property": "band gap", "method": {"name": "HSE06, without phonons or spin–orbit coupling", "program": "dft", "known_error": "In our tests on nine magnetic oxides of copper, HSE06's gap was always wider than the measured one, by 1.4 eV on average."}, "notes": ["Whether the gap is direct is judged in the zone of the magnetic cell, which is twice as large as the crystal's primitive cell and folds its bands.", "Excitations within a partly filled d shell can absorb light far below this gap.", "The remaining notes are on the crystal's structure and ground state.", "r²SCAN binds monovalent Cu in oxides too weakly against divalent Cu and the metal, by about 0.1 eV for each Cu atom in our test against measurement. So it makes Cu₂O unstable against CuO and Cu, though the real one is stable.", "r²SCAN+rVV10 can choose the wrong magnetic order, or give one to a crystal that really has none."], "values": {"band_gap_eV": 4.0, "gap_type": "direct", "least_direct_gap_eV": 4.0, "sizes_of_the_largest_moments_within_atomic_spheres_μB": {"Cu": 0.78}}, "structure": {"cell": {"a": 8.381, "b": 8.936, "c": 9.492, "alpha": 110.01, "beta": 101.42, "gamma": 108.92}, "sites": [["N", "2i", 0.3122, 0.542, 0.9875], ["H", "2i", 0.1334, 0.5157, 0.6103], ["H", "2i", 0.123, 0.3937, 0.0537], ["H", "2i", 0.1776, 0.6586, 0.2982], ["H", "2i", 0.2818, 0.4314, 0.8842], ["H", "2i", 0.1589, 0.9006, 0.4754], ["H", "2i", 0.3571, 0.9895, 0.9353], ["H", "2i", 0.4058, 0.9527, 0.3519], ["H", "2i", 0.4294, 0.878, 0.7859], ["H", "2i", 0.4963, 0.3074, 0.0739], ["Cu", "1a", 0, 0, 0], ["Cu", "2i", 0.2717, 0.25, 0.5262], ["C", "2i", 0.1998, 0.9131, 0.693], ["C", "2i", 0.2189, 0.5252, 0.085], ["C", "2i", 0.2517, 0.6723, 0.2187], ["C", "2i", 0.3817, 0.9804, 0.8247], ["C", "2i", 0.3804, 0.8349, 0.2492], ["C", "2i", 0.4383, 0.6962, 0.014], ["C", "2i", 0.4792, 0.4383, 0.4128], ["C", "2i", 0.4775, 0.8481, 0.1467], ["P", "2i", 0.0443, 0.7202, 0.7046], ["P", "2i", 0.1035, 0.0756, 0.7327], ["O", "2i", 0.0106, 0.7887, 0.8602], ["O", "2i", 0.0925, 0.0127, 0.38], ["O", "2i", 0.118, 0.3831, 0.4478], ["O", "2i", 0.1227, 0.1396, 0.9086], ["O", "2i", 0.1467, 0.6039, 0.7183], ["O", "2i", 0.2157, 0.234, 0.7103], ["O", "2i", 0.2249, 0.8627, 0.5433], ["O", "2i", 0.387, 0.2771, 0.3661], ["O", "2i", 0.4584, 0.4906, 0.67]], "relaxed_in": "r²SCAN+rVV10", "starting_structure": "a measured one from the Crystallography Open Database"}, "ground_state": {"method": "r²SCAN+rVV10", "program": "dft", "energy_above_hull_meV_per_atom": 209, "band_gap_eV": 1.72, "magnetic_order": "antiferromagnetic"}, "run_times": {"this_property": ["HSE06 single point with band energies (122 atoms, 4 k-points, bands at 2 k-points, spin-polarised): 78 s on 32 vCPUs (AMD EPYC)."]}}